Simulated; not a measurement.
{"film": "amorphous InGaZnO₄ of low density (5.53 g/cm³)", "defect": "an oxygen vacancy", "method": "Plane-wave PAW DFT in VASP 6.6.1, with the potentials In_d, Ga_d_GW, Zn, O and H, at 450 eV, in a periodic amorphous cell of about 72 metal atoms, made self-consistent at the one k-point (¼, ¼, ¼). Each run begins with a rough one in PBEsol, which in a charged cell gives a BRMIX warning, as it starts from neutral atoms. Every run is a single point at a structure that r²SCAN relaxed in our DFT code, in a cell that a learned potential had quenched. A defect's structure is a minimum from a search about one site. It needn't be the lowest there, nor its charge the stable one. The cell has one defect for about 100 O, and a uniform background cancels any charge. Its O are matched to the perfect film's by the least movement, which also names any vacant site, and a distance from the defect is from the nearest of that site and its H. r²SCAN and LAK are meta-GGAs, and HSE06 is a screened hybrid. A quadrupole coupling, as NMR sees it, is C_Q = eQV_zz/h, where V_zz is the largest principal value in size of the electric field gradient at the nucleus, with the atoms at rest and no spin. η is that tensor's asymmetry, from 0 to 1, and near 1 the sign of C_Q means little. Q is 2.85783 for ²H, −25.58 for ¹⁷O, 772 for ¹¹⁵In, 107 for ⁷¹Ga and 122 for ⁶⁷Zn, in mb (Pyykkö, Mol. Phys. 116, 1328, 2018), the last good to 8%. The cores are frozen, so their polarisation is left out. The atoms described are any H, any hydroxyl's O, the nearest metal to any H on metal and, where electrons are trapped, the nearby metal or pair of metals whose spheres gain most s electrons in r²SCAN. Beside an H, those must also match the metals that hold the electrons in our DFT code. If that leaves no O or no metal, the most changed one is added, which is that within 4 Å whose 1s level the defect moves most, up or down. In, Ga and Zn count as bonded to O within 2.65, 2.35 and 2.5 Å, and to H within 2.45, 2.2 and 2.25, and H to O within 1.3.", "film's_making": "The film is modelled by 8 cubic, periodic and stoichiometric cells of 168 atoms, with no surface and no hydrogen of their own. A learned potential cooled each from a melt, at 10 K/ps from 1,900 to 700 K, in a swollen box that it then released, which left it less dense, with wider voids. r²SCAN relaxed the cells to zero pressure, though a cube keeps a shear stress of about 1 GPa, and aged them: it put a vacancy (neutral, and +2) or a proton at each O, or a hydride beside each metal atom, relaxed, undid that and relaxed again, and kept any form that was over 0.04 eV lower with no O–O or metal–metal bond. A wider search can still find lower ones. A sputtered or ALD film isn't made so, and its structure may differ.", "known_errors": "Against PySCF's r²SCAN with all electrons in 11 small molecules, the gradients at In, Ga and Zn were on average 10 to 12% too small with the usual potentials, and 2 to 4% with semicore ones, which free the next s and p shells. With either they were about 4% too small at O, and 3% too large at H. In four cells of amorphous InGaZnO₄, semicore potentials raised In's by 10%, Ga's by 9% and Zn's by 4%. No value here is corrected for that. In five defects' cells with the usual potentials, a cutoff of 600 eV or four k-points moved an element's in r²SCAN by under 1% on average. No larger cell was tried, and no second code has repeated a film.", "lab_check": "Against seven measured couplings of Zn, Ga and O in crystalline oxides and hydroxides, r²SCAN's median miss was 20%, which misses our bar of 15%, LAK's 20% and HSE06's 18%. r²SCAN's were 20 to 26% too small at three Ga, 43% at the one Zn, and up to 17% too large at three O. With semicore potentials, which we tried afterwards, its median miss was 18%. We found none at In or H, or in a film.", "series": "Quadrupole couplings: oxygen vacancies in amorphous InGaZnO₄ of low density (5.53 g/cm³)", "cell": {"name": "cell 3, site 129", "atoms_with_no_defect": "In24 Ga24 Zn24 O96", "side_Å": 13.13, "film's_density_g/cm³": 5.53}, "charge": "0", "metals_about_the_vacant_site_in_the_perfect_film": "Ga2Zn3", "atoms_within_4_Å_of_the_defect_or_described_below,_by_their_numbers_in_this_cell,_xyz_in_Å": "the vacant site: 0.00 0.00 0.00; Zn 58: 0.92 1.32 0.40; Ga 46: 1.20 -0.44 -1.13; Ga 43: -1.58 0.37 -1.64; O 98: -2.29 -0.39 -0.05; Zn 67: -1.42 -1.78 0.89; O 85: -0.24 -0.62 -2.36; Zn 57: -1.80 1.02 1.43; O 132: -1.02 -0.48 2.50; O 115: -0.38 2.40 1.33; O 149: 1.78 -2.10 -0.34; O 112: -1.75 2.17 -1.23; O 113: 2.12 1.52 1.95; In 21: 0.77 0.38 3.18; O 159: 2.45 0.34 -2.23; O 74: -0.49 -3.15 1.60; O 138: 2.18 -1.18 2.69; In 8: 1.60 -3.00 1.78; Zn 63: -1.31 3.61 0.15; O 89: -0.93 -3.34 -1.72", "nuclei": [{"nucleus": "¹⁷O of atom 159", "is": "the most changed O within 4 Å", "neighbours_(and_how_many_O_each_metal_has)": "Ga at 1.84 Å (3 O), Zn at 1.94 Å (4 O), Zn at 1.95 Å (4 O), Zn at 2.36 Å (5 O)", "from_the_defect_Å": 3.33, "in_the_perfect_film": "Ga at 1.90 Å (4 O), Zn at 2.03 Å (4 O), Zn at 2.05 Å (4 O), Zn at 2.08 Å (4 O)", "moved_from_there_Å": 0.98, "in_the_perfect_film_in_r²SCAN": {"C_Q_MHz": 1.67, "η": 0.5}, "C_Q_MHz": {"r²SCAN": 3.25, "LAK": 3.13, "HSE06": 3.42}, "η": {"r²SCAN": 0.7, "LAK": 0.69, "HSE06": 0.69}}, {"nucleus": "⁶⁷Zn of atom 58", "is": "a metal with a share of the trapped electrons", "neighbours": "O at 1.93 and 1.97 Å; nearest metal Ga at 2.34 Å", "from_the_defect_Å": 1.66, "in_the_perfect_film": "O at 1.97, 1.99, 2.02 and 2.05 Å; nearest metal Ga at 2.76 Å", "moved_from_there_Å": 0.44, "s_electrons_gained_in_r²SCAN": 0.19, "in_the_perfect_film_in_r²SCAN": {"C_Q_MHz": 23.2, "η": 0.53}, "C_Q_MHz": {"r²SCAN": 47.6, "LAK": 48.0, "HSE06": 48.3}, "η": {"r²SCAN": 0.65, "LAK": 0.66, "HSE06": 0.7}}, {"nucleus": "⁷¹Ga of atom 46", "is": "a metal with a share of the trapped electrons", "neighbours": "O at 1.84, 1.90 and 1.93 Å; nearest metal Zn at 2.34 Å", "from_the_defect_Å": 1.7, "in_the_perfect_film": "O at 1.84, 1.85, 1.86 and 1.90 Å; nearest metal Zn at 2.76 Å", "moved_from_there_Å": 0.34, "s_electrons_gained_in_r²SCAN": 0.07, "in_the_perfect_film_in_r²SCAN": {"C_Q_MHz": -15.8, "η": 0.42}, "C_Q_MHz": {"r²SCAN": -10.3, "LAK": -11.2, "HSE06": -11.3}, "η": {"r²SCAN": 0.69, "LAK": 0.65, "HSE06": 0.63}}], "other_atoms_within_4_Å": {"columns": "the atom (and its neighbours), its distance from the defect in Å, C_Q in MHz in the perfect film in r²SCAN, the same here in r²SCAN, LAK and HSE06, and η here in r²SCAN", "rows": ["Ga 43 (4 O, was 5 O) 2.31 11.8 -19.5 -19.5 -20.3 0.84", "O 98 (GaZn3) 2.33 -1.75 -1.99 -1.89 -2.08 0.51", "Zn 67 (3 O, was 4 O) 2.45 -35.8 -48.9 -48.7 -51.9 0.82", "O 85 (InGa2) 2.45 4.27 5.14 4.80 5.32 0.32", "Zn 57 (4 O, was 5 O) 2.51 15.3 15.2 15.6 15.8 0.56", "O 132 (In2Zn2) 2.74 4.52 4.10 3.90 4.29 0.10", "O 115 (InZn3) 2.77 -1.81 1.85 1.75 1.96 0.80", "O 149 (In3Ga) 2.77 -3.52 -2.57 -2.46 -2.62 0.68", "O 112 (Ga2Zn) 3.05 4.38 4.66 4.23 4.91 0.36", "O 113 (In3Zn) 3.26 1.41 0.88 0.83 1.06 0.99", "In 21 (5 O) 3.30 196 164 162 172 0.41", "O 74 (In2Zn) 3.57 4.97 5.15 4.81 5.38 0.41", "O 138 (In3Zn) 3.66 -3.12 -3.11 -2.93 -3.30 0.99", "In 8 (6 O) 3.84 -128 -132 -131 -139 0.39", "Zn 63 (4 O) 3.84 -14.8 16.7 17.0 16.9 0.95", "O 89 (In3) 3.87 4.94 5.11 4.77 5.36 0.84"]}, "run_times": ["r²SCAN ground state, with core levels and field gradients, in VASP, 2 runs (167 to 168 atoms): 896 to 969 s each on 16 vCPUs (AMD EPYC, Intel Xeon).", "LAK ground state, with core levels and field gradients, in VASP (167 atoms): 1,141 s on 16 vCPUs (AMD EPYC).", "HSE06 ground state, with core levels and field gradients, in VASP (167 atoms): 3,001 s on 16 vCPUs (AMD EPYC)."]}